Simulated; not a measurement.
{"formula": "AuSb2Se", "space_group": "C2/m", "property": "Mössbauer parameters", "of": {"nucleus": "121Sb"}, "method": {"name": "r²SCAN", "program": "dft", "known_error": "In our tests its isomer shifts missed 16 measured ones by 0.5 mm/s on average, and its quadrupole couplings missed 83 measured ones of various elements, three of them Sb's, by 10% in the median."}, "notes": ["The parameters are for atoms at rest. Velocities are for the γ ray of 37.13 keV. The coupling is eQVzz, for the ground level's tabulated quadrupole moment Q of −543 mb (Stone, IAEA, INDC(NDS)-0833, 2021).", "The isomer shift is against InSb, from the density at the nucleus by a straight line that is fitted to the measured shifts of 16 sites. In our tests that line put InSb itself at +0.47 mm/s, and not at zero. How well it ranks similar crystals hasn't been tested.", "Spin–orbit coupling is left out, which can move the gradients at and beside Au and Sb. In our tests it moved some heavy elements' by next to nothing, and Bi's in Bi₂Se₃ by over half."], "caution": "Some of these results are doubtful; see the notes after them.", "values": {"sites": {"Sb": {"isomer_shift_mm_per_s": -3.54, "quadrupole_coupling_mm_per_s": -2.4, "Vzz_1e21_V_per_m2": 5.46, "asymmetry": 0.01, "Vzz_axis": "at 55° to its shortest bond (to Au)"}}}, "structure": {"cell": {"a": 6.962, "b": 4, "c": 7.36, "beta": 107.78}, "sites": [["Au", "2a", 0, 0, 0], ["Sb", "4i", 0.2593, 0, 0.7737], ["Se", "2d", 0, 0.5, 0.5]], "relaxed_in": "r²SCAN", "starting_structure": "a calculated one from the Alexandria database"}, "ground_state": {"method": "r²SCAN", "program": "dft", "energy_above_hull_meV_per_atom": 110, "magnetic_order": "none"}, "notes_on_the_results": {"notes": ["At Sb, a coarser mesh of k-points changes the quadrupole coupling by 0.13 mm/s.", "By Löwdin's projections, Sb's valence shell holds 1.88 s and 3.10 p electrons, of which the p orbital along the axis of Vzz holds 0.99 electrons, and the two across it 1.05 each on average. These counts move charge from anions to cations, so they compare only between sites with like neighbours, and to about 0.03 electron. In our tests an imbalance of under 0.2 electron followed the gradient poorly. In a few test crystals an s electron was worth about −19 mm/s of shift, and a p electron +1.", "The remaining notes are on the crystal's structure and ground state.", "The crystal's structure is within 0.1 Å of space group R-3m."]}, "run_times": {"this_property": ["r²SCAN single point with electric field gradients, 2 runs (4 atoms): 47 s (4,410 k-points) and 55 s (10,192 k-points) on 16 vCPUs (Intel Xeon).", "r²SCAN single point (4 atoms, 2,312 k-points): 9 s on 16 vCPUs (AMD EPYC).", "Together these used 30 vCPU-minutes."]}}